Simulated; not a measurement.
{"formula": "BaNb2F11", "space_group": "Ibam", "property": "magnetic ground state among collinear orders", "method": {"name": "r²SCAN", "program": "dft", "known_error": "On oxides and halides that come out as metals without a U in our tests, it told rightly whether a magnet has a net moment or is an antiferromagnet in 25 of 44, and gave moments to 32 of 38 that have no magnetic order. Its competing phases and elements may have used one too. Put on one zero, their energies agreed within 0.13 meV per atom in nine of ten, but about one magnetic run in fifty ended in another state."}, "notes": ["The moments are spins alone, and a site's is that within a sphere whose radius is about 0.4 of its atom's shortest bond.", "The polarisation is averaged over about 0.1 eV.", "Without a U, r²SCAN can turn an insulating oxide or halide with moments into a metal.", "r²SCAN can give a metal moments that are too large, or that the real one lacks, and can choose the wrong order."], "caution": "Some of these results are doubtful; see the notes after them.", "structure": {"cell": {"a": 7.696, "b": 10.136, "c": 12.106}, "sites": [["Ba", "4a", 0, 0, 0.25], ["Nb", "8j", 0.1287, 0.3211, 0], ["F", "4d", 0.5, 0, 0], ["F", "8j", 0.1379, 0.7161, 0], ["F", "16k", 0.0948, 0.1978, 0.1205], ["F", "16k", 0.247, 0.0769, 0.3896]], "relaxed_in": "r²SCAN", "starting_structure": "a calculated one from the Alexandria database"}, "values": {"magnetic_order": "ferromagnetic", "kind_of_order_is_decided_in_this_method": false, "net_moment_μB_per_formula_unit": 1.0, "magnetisation_T": 0.049, "site_moments_μB": {"Nb": 0.24}, "spin_polarisation_at_fermi_level_percent": 100, "whole_band_gap_of_the_insulating_spin_eV": 5.59, "list_of_orders": [{"order": "parallel spins", "energy_meV_per_magnetic_atom": 0}, {"order": "spins opposed in none of the Nb–Nb pairs at 4.11 Å, none at 4.13 Å and all at 6.37 Å", "energy_meV_per_magnetic_atom": 0.1}, {"order": "spins opposed in all of the Nb–Nb pairs at 4.11 Å, none at 4.13 Å and none at 6.37 Å", "energy_meV_per_magnetic_atom": 7.4}, {"order": "spins opposed in all of the Nb–Nb pairs at 4.11 Å, none at 4.13 Å and all at 6.37 Å", "energy_meV_per_magnetic_atom": 7.4}, {"order": "spins opposed in all of the Nb–Nb pairs at 4.11 Å, all at 4.13 Å and none at 6.37 Å", "energy_meV_per_magnetic_atom": 64}]}, "ground_state": {"method": "r²SCAN", "program": "dft", "energy_above_hull_meV_per_atom": 51}, "notes_on_the_results": {"notes": ["By their coarse meshes of k-points, the list's energies can be several meV off.", "The magnetic order is undecided, since the lowest states are too close to rank with confidence. One of them has opposed spins and no net moment, and the values are for another. The pairs that F bridges at over 140° are Nb–F–Nb at 4.11 Å (160°) and 4.13 Å (180°).", "This is the lowest state found from 11 collinear starts. The list's distances and energies, per Nb, are from rougher runs with fewer k-points, on the structure relaxed from parallel spins. With the full k-points, and relaxed only where that promised a gain, the best other state lies 0.1 meV per Nb higher. The list leaves out further states, from +17.0 up.", "It is a half-metal, with its gap in the minority spin."]}}